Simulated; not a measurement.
{"formula": "WMoSeS3", "space_group": "P3m1", "property": "effective masses", "method": {"name": "r²SCAN+rVV10 without spin–orbit coupling or phonons, as the bare bands' conductivity masses, averaged over each edge's carriers at 300 K", "program": "The DFT code and BoltzTraP2 26.3.1", "known_error": "In our tests against HSE06 with spin–orbit coupling, r²SCAN's mean masses were 8% off for the electrons of 12 semiconductors and 13% off for the holes of nine, which were mostly too light."}, "notes": ["A carrier's mass is the harmonic mean over directions.", "The distance to the next band is the least at one k-point, among the states within 0.1 eV of the edge.", "Spin–orbit coupling on its heavy atoms can change the masses markedly.", "Values are capped at 50 mₑ. A heavier mass is only rough, and the interpolation's noise can make it far too light."], "caution": "The crystal's structure or ground state is in some doubt; see the notes after the results.", "values": {"electron_mass_mₑ": 0.67, "electron_masses_by_direction_mₑ": {"in the ab plane": 0.45, "along c": "over 50"}, "electron_density_of_states_mass_mₑ": 1.3, "effective_density_of_conduction_states_at_300_K_per_cm3": 3.7e+19, "conduction_bottom_at": "K", "distance_to_the_next_conduction_band_eV": 0.34, "hole_mass_mₑ": 0.91, "hole_masses_by_direction_mₑ": {"in the ab plane": 0.65, "along c": 4.8}, "hole_density_of_states_mass_mₑ": 0.83, "effective_density_of_valence_states_at_300_K_per_cm3": 1.9e+19, "valence_top_at": "Γ", "distance_to_the_next_valence_band_eV": 0.12}, "structure": {"cell": {"a": 3.201, "c": 25.276}, "sites": [["W", "1a", 0, 0, 0], ["W", "1b", "1/3", "2/3", 0.2461], ["Mo", "1a", 0, 0, 0.4917], ["Mo", "1b", "1/3", "2/3", 0.7455], ["Se", "1a", 0, 0, 0.6784], ["Se", "1a", 0, 0, 0.8125], ["S", "1a", 0, 0, 0.1847], ["S", "1a", 0, 0, 0.3075], ["S", "1b", "1/3", "2/3", 0.0614], ["S", "1b", "1/3", "2/3", 0.4305], ["S", "1b", "1/3", "2/3", 0.5529], ["S", "1b", "1/3", "2/3", 0.9386]], "relaxed_in": "r²SCAN+rVV10", "starting_structure": "a calculated one from the Alexandria database"}, "ground_state": {"method": "r²SCAN+rVV10", "program": "dft", "energy_above_hull_meV_per_atom": 10, "magnetic_order": "none"}, "notes_on_the_results": {"notes": ["Electrons, whose edge lies at K: 0.45 mₑ in the ab plane and over 5300 along c, with a harmonic mean of 0.67. Their density-of-states mass, with all bands and valleys, is 1.29 mₑ. At the edge's own wavevector, the next band lies 0.34 eV higher. Among the states within 0.1 eV of the edge, that vertical distance is no smaller.", "The remaining notes are on the crystal's structure and ground state.", "At its size, the gap in r²SCAN+rVV10 is typically 20 to 40% too narrow, by our tests, and can be under half the real one."]}, "run_times": {"this_property": ["r²SCAN+rVV10 single point with band energies, 5 runs (12 atoms, 144 k-points): from 9 s (bands at 42 k-points) to 30 s (bands at 320 k-points) on 16 vCPUs (AMD EPYC), summing to 1.7 min.", "r²SCAN+rVV10 single point with band energies, 2 runs (12 atoms, 144 k-points): 14 s (bands at 1 k-point) and 15 s (bands at 6 k-points) on 4 vCPUs (AMD EPYC).", "BoltzTraP2, band interpolation and Boltzmann transport (12 atoms, 6 bands, 245 irreducible k-points): 26 s on 4 vCPUs (Intel Xeon).", "Together these used 30 vCPU-minutes."]}}